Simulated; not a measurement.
{"material": "Pd₂Sn with Co on 2 of 16 Pd sites and Zn on 2 of 8 Sn sites", "family": "alloyed compounds of solder joints and wire bonds", "design": {"compound": "Pd2Sn", "pad_additive": "Co", "pad_percent": 10, "solder_additive": "Zn", "solder_percent": 20}, "formula": "Pd7CoSn3Zn", "started_from": "a structure of the plain compound from a list of calculated crystals, which a learned potential may have relaxed", "space_group_of_that_start": "Pnma", "method": "r²SCAN, at 0 K, with the cell and atoms relaxed and without spin–orbit coupling", "check_against_measurements": {"summary": "For plain compounds the change of volume passed its check against diffraction, where differences between two missed by 1.6 percentage points (root mean square, 106 crystals), or 2.1 for those of Fe and Co (19). So did an additive's effect on it in alloys without Fe or Co, missing by 0.8 in 10 series. The heat was compared with calorimetry on 52 crystals, and on 11 additions, whose effects it missed by 3.7 kJ for each mole of atoms, against a bar of 2.5, and the energy above rivals is unchecked.", "properties": {"change of volume": {"bar": "missed, with an error in an additive's effect of 1.01 percentage points in alloys with Fe or Co, the only ones that missed, against a bar of 1 and 1.7 for predicting no change", "least_change_taken_as_resolved": "2.2 percentage points"}, "heat of reaction": {"bar": "missed, with an error in a change of 11 kJ for each mole of atoms, against a bar of 8 and 27 for predicting no change", "least_change_taken_as_resolved": "11.1 kJ/mol of atoms"}}}, "warnings": "The compound is in the lowest of the ordered structures that were tried, which isn't always the one that is known, and it may form only when hot or under pressure. Most measured compounds of Cu, Ni, Fe and Co give out more heat than is calculated, so a positive heat needn't mean that one doesn't form. The rivals are the elements and a list of binary compounds, calculated in the same way, with no solid solutions or ternary compounds. Phonons aren't tested.", "volume_change_on_forming_from_the_solid_elements_percent": -10.04, "heat_of_formation_kJ_per_mole_of_atoms": -43.6, "energy_above_its_rivals_kJ_per_mole_of_atoms": 7.93, "rivals_lowest_mixture_by_shares_of_the_atoms": {"Co": 0.083, "Pd2Sn": 0.75, "PdZn": 0.167}, "largest_move_of_an_atom_on_relaxing_angstrom": 0.19, "largest_strain_of_the_cells_shape_percent": 1.3, "passes_the_test_of_stability": false, "test_of_stability": "On relaxing, no atom moves by over 0.6 Å and the cell's shape strains by at most 12%. The crystal also lies at most 5 kJ for each mole of atoms above its rivals, or, if the compound without additives already lies above its own rivals, at most 5 kJ more than that.", "volume_cubic_angstrom_per_atom": 15.908, "density_g_per_cm3": 10.659, "structure_before_relaxing": {"cell_angstrom": [[6.9867, 0.0, 0.0], [-1.8217, 6.745, 0.0], [-2.5825, -3.3725, 8.0187]], "symbols": ["Sn", "Sn", "Sn", "Sn", "Pd", "Pd", "Pd", "Pd", "Co", "Co", "Pd", "Pd", "Sn", "Sn", "Zn", "Zn", "Pd", "Pd", "Pd", "Pd", "Pd", "Pd", "Pd", "Pd"], "fractional_positions": [[0.91781, 0.21571, 0.38352], [0.08219, 0.78429, 0.61648], [0.53429, 0.33219, 0.11648], [0.46571, 0.66781, 0.88352], [0.79908, 0.74501, 0.79409], [0.20092, 0.25499, 0.20591], [0.00499, 0.45092, 0.70591], [0.99501, 0.54908, 0.29409], [0.6822, 0.51244, 0.44464], [0.3178, 0.48756, 0.55536], [0.73756, 0.0678, 0.05536], [0.26244, 0.9322, 0.94464], [0.41781, 0.71571, 0.38352], [0.58219, 0.28429, 0.61648], [0.03429, 0.83219, 0.11648], [0.96571, 0.16781, 0.88352], [0.29908, 0.24501, 0.79409], [0.70092, 0.75499, 0.20591], [0.50499, 0.95092, 0.70591], [0.49501, 0.04908, 0.29409], [0.1822, 0.01244, 0.44464], [0.8178, 0.98756, 0.55536], [0.23756, 0.5678, 0.05536], [0.76244, 0.4322, 0.94464]]}, "structure_after_relaxing": {"cell_angstrom": [[7.0619, -0.0436, -0.0309], [-1.8829, 6.7573, 0.0451], [-2.6249, -3.3129, 8.008]], "symbols": ["Sn", "Sn", "Sn", "Sn", "Pd", "Pd", "Pd", "Pd", "Co", "Co", "Pd", "Pd", "Sn", "Sn", "Zn", "Zn", "Pd", "Pd", "Pd", "Pd", "Pd", "Pd", "Pd", "Pd"], "fractional_positions": [[0.93215, 0.21949, 0.39511], [0.06785, 0.78051, 0.60489], [0.53029, 0.3226, 0.10089], [0.46971, 0.6774, 0.89911], [0.77704, 0.73526, 0.77385], [0.22296, 0.26474, 0.22615], [0.01342, 0.46192, 0.71605], [0.98658, 0.53808, 0.28395], [0.67292, 0.5111, 0.43075], [0.32708, 0.4889, 0.56925], [0.76096, 0.07165, 0.06199], [0.23904, 0.92835, 0.93801], [0.41891, 0.71713, 0.39568], [0.58109, 0.28287, 0.60432], [0.00982, 0.83056, 0.09904], [0.99018, 0.16944, 0.90096], [0.29204, 0.24645, 0.77799], [0.70796, 0.75355, 0.22201], [0.49827, 0.95222, 0.71674], [0.50173, 0.04778, 0.28326], [0.18098, -0.00259, 0.42331], [0.81902, 1.00259, 0.57669], [0.22697, 0.57888, 0.06669], [0.77303, 0.42112, 0.93331]]}, "additives_sites": "One ordered arrangement, the lowest that the learned potential PET-MAD found on relaxing candidates. It also gave the starting volume.", "moments_from_a_parallel_start_bohr_magnetons": [-0.01, -0.01, -0.01, -0.01, 0.0, 0.0, 0.02, 0.02, 1.63, 1.63, -0.01, -0.01, -0.02, -0.02, -0.0, -0.0, 0.01, 0.01, 0.01, 0.01, 0.0, 0.0, -0.01, -0.01], "run_times": ["search of arrangements with the learned potential PET-MAD (24 atoms): 46 s on 16 vCPUs (Intel Xeon).", "r²SCAN relaxation of the cell (24 atoms): 2,709 s on 16 vCPUs (AMD EPYC).", "r²SCAN relaxation of the cell (24 atoms): 954 s on 60 vCPUs (AMD EPYC)."]}